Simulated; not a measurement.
{"formula": "AgAlSeS", "space_group": "Cc", "property": "point defect", "of": {"defect": "N on Se's site"}, "method": {"name": "r²SCAN supercell at one k-point, searched from several starting structures in PBEsol, corrected for its size, and set against HSE06's band edges", "program": "VASP 6.6.1, with our DFT code for the band edges and the permittivity, and pydefect 0.10.1 for the correction", "known_error": "Twenty-four acceptors' levels were 0.26 eV from measured ones on average, and mostly too deep; formation energies were 0.5 eV off for Schottky and Frenkel pairs, nearly all in halides, and a like calculation of neutral oxygen vacancies was 0.8 eV off."}, "notes": ["Charges from +1 to −1 were calculated, in a supercell of 48 atoms whose images lie 10.7 Å apart. There, at one mean-value k-point, away from Γ, VASP relaxed eight defect structures with PBEsol, and then, with r²SCAN, the best at each charge that the defect held. A relaxation stops, often at its first step in the second functional, once it is predicted to gain under 4 meV more in the first or 8 meV in the second, and that gain is counted. One that runs out of steps may have up to 50 meV left. The size correction (after Kumagai and Oba) uses a static permittivity of 7.8 to 8.3 by axis.", "Only the nearest neighbours are listed, so longer bonds may be left out.", "The remaining notes are on the crystal's structure and ground state.", "r²SCAN puts Cu's and Ag's filled d levels too high, so such a compound's gap is typically 0.6 to 1.1 eV too narrow, and can close."], "caution": "Some of these results are doubtful; see the notes after them.", "values": {"stable_charges": null, "transition_levels": null, "formation_energy_with_fermi_level_at_valence_band_top_eV": null, "formation_energy_with_fermi_level_in_mid_gap_eV": null}, "structure": {"cell": {"a": 8.291, "b": 8.303, "c": 6.677, "beta": 127.36}, "sites": [["Ag", "4a", 0, 0.1414, 0], ["Al", "4a", 0.016, 0.3799, 0.5011], ["Se", "4a", 0.1545, 0.1399, 0.747], ["S", "4a", 0.1173, 0.4013, 0.2543]], "relaxed_in": "r²SCAN", "starting_structure": "a calculated one, made by putting other elements into a structure from the Materials Project or the Crystallography Open Database and relaxing it with the learned potential PET-OMat"}, "ground_state": {"method": "r²SCAN", "program": "our DFT code", "energy_above_hull_meV_per_atom": 4, "magnetic_order": "none"}, "notes_on_the_results": {"notes": ["The band edges are HSE06's, by our DFT code, 2.7 eV apart. Aligned by the mean electrostatic potential, HSE06's valence-band top lies 0.47 eV below r²SCAN's, and its conduction-band bottom 0.11 eV above r²SCAN's, whose gap is 2.10 eV with the supercell's settings. Unless it is said below, a deep level stays put while those edges move, so its depth changes by that edge's shift.", "The defect's levels aren't settled, since at a charge of +1 the whole cell rearranged. Started from the same rearrangement, the perfect supercell gains nothing that matters in PBEsol, so the rearrangement is the defect's own, and reaches too far for this cell.", "The study goes on without counting those runs of the defect, so none of the numbers below is settled. That leaves no calculated state at a charge of +1, though one there may be stable. It may lie far lower, so any formation energy below may be far too high, and any charge beyond those that were calculated is a guess. As the Fermi level rises through the gap, the defect's charge goes from 0 to −1. (0/−1) lies 0.67 eV above the valence-band top and 2.01 eV below the conduction-band bottom: its hole traps itself on and around one N (one with 2 Ag and 2 Al neighbours). That comes from the closed shell's own orbital, counted from the band edge, which avoids the self-interaction that spreads such a carrier. This level moves with that edge, so HSE06's shift is no part of its depth. In our tests a carrier that spreads this far over its neighbours came out 0.2 to 0.3 eV too deep in a cell of the usual size.", "At a charge of −1, it has 2 Al at 1.80 Å and 2 Ag at 2.29 Å, where Se had 2 Al at 2.39 Å and 2 Ag at 2.68 Å, and lies 0.4 Å off the site, and 2 Ag atoms have moved 0.7 Å towards the defect's site. At a charge of 0 the defect has the trapped hole. 27% of its orbital is on one N, with 47% in all on two Ag and 8% on one Se nearby. The N's 2 bonds to Al, of 1.80 Å, lengthen by 0.06 Å, and its 2 bonds to Ag, of 2.29 Å, shorten by between 0.03 and 0.06 Å.", "Formation energy, not settled: 2.14 eV with the Fermi level in mid-gap (2.81 eV at the valence-band top and 0.80 eV at the conduction-band bottom), under the conditions of growth that favour the defect most, with chemical potentials, counted from the elements at 0 K, of −1.03 eV for N and −0.35 eV for Se, in equilibrium with N₂ gas at 1000 K and 1 bar, solid AgAlSe₂ from the Materials Project, solid AlN from the Materials Project and solid Ag₉AlSe₆ from the Materials Project. These energies put the crystal 4 meV per atom above its competing phases of other formulas, which is within the functional's error, so it is taken as level with them, which narrows the chemical potentials' range or fixes them.", "At a charge of 0 the defect can capture an electron from the conduction-band bottom, which frees 2.01 eV. Its luminescence isn't settled, since its levels aren't, so these numbers are only for information. The atoms then move, by 2.3 amu^½ Å in mass-weighted distance, and give 0.25 eV to phonons, so the emission peaks at 1.76 eV. Of that relaxation, 0.10 eV is the correction for the cell's size, mostly for the ions' polarisation beyond it. The motion and its forces are only those within the cell. By the forces that set off that motion, the phonons' mean energy is 55 meV, and so the Huang–Rhys factor is 4.6. That makes the band 0.28 eV wide at half its height in the cold, and 0.31 eV at 300 K. The two states' parabolas cross 3.1 eV up, which is the classical barrier to capture without light. Any error in HSE06's gap passes into these energies.", "At a charge of +1 at least one starting structure didn't settle, or rearranged the whole cell, and is left out.", "These further numbers aren't settled. A state at a charge of +1 isn't counted, since the whole cell rearranged. If it is counted, then by r²SCAN's own states, at +1, 0 and −1, without the trapped one, the uncounted state at a charge of +1 misses being stable by 0.80 eV."]}, "run_times": {"this_property": ["Our DFT code, r²SCAN single point (8 atoms, 60 k-points): 10 s on 4 vCPUs (AMD EPYC).", "Our DFT code, HSE06 single point with band energies (8 atoms, 60 k-points, bands at 3 k-points): 54 s on 16 vCPUs (AMD EPYC).", "Our DFT code, r²SCAN single point with band energies (8 atoms, 5×5×5 k-mesh, bands at 4 k-points): 14 s on 4 vCPUs (AMD EPYC).", "Our DFT code, r²SCAN DFPT Γ-point phonons, permittivity and Born charges with their ground state (8 atoms, 80 k-points, further k-points of its own for the field's response): 42 s on 16 vCPUs (AMD EPYC).", "pydefect, finite-size charge corrections, 14 runs: 2 to 4 s each on 4 vCPUs (AMD EPYC), summing to 40 s.", "Its runs, timed or not, include those on the perfect crystal, and any on an element, but not those behind its hull of competing phases."]}}